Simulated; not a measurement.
{"compound": "Al(C8H13O3)3", "formula": "C24H39AlO9", "g_per_mol": 498.5, "ligands_with_charges_guessed_from_their_bond_lengths": {"C8H13O3": "CC([O-])=CC(=O)OC(C)(C)C, bound by 2 O"}, "crystal": "The start is a measured structure (at 153 K, Dharmaprakash et al., 2006, doi:10.1107/S1600536806003242; COD 2208303). As it's used here, it's in P2_1/c and is made of molecules, with 4 C24H39AlO9 in a primitive cell.", "method": "Plane-wave PAW DFT in VASP 6.6.1, at 520 eV, without spin–orbit coupling. rev-vdW-DF2 relaxed the crystal, with its cell and in its starting symmetry unless a mode at Γ proved clearly unstable, and the free molecule. r²SCAN-D4, r²SCAN+rVV10 and, in all but the dearest crystals, PBE0-D4 are single points on those structures. The compound is taken to stay this crystal and to evaporate whole: melting, other crystal forms, the loss of a ligand and decomposition weren't calculated, so a value doesn't show that it can be sublimed. Each molecule is in a cube that keeps it over 9 Å from its images, with a dipole correction. The crystal's k-mesh is 2×1×1 for its energies, in a primitive cell of 9.4×15.9×17.6 Å, and repeats over at least 10.5 Å for its relaxation. PBE0's exact exchange is cut off at 7 Å in both phases. No larger or smaller molecule was tried in the vapour. Its vibrations weren't calculated, so it has no vapour pressure, and the crystal's stability is untested.", "known_errors": ["In a check against measurements, rev-vdW-DF2 met our marks for enthalpies and temperatures, but missed our mark for changes between like compounds. They're mostly halides, carbonyls, cyclopentadienyls and β-diketonates, with no amide or alkoxide. Some vibrations, single points and gases' shapes were redone after its first scores.", "On 69 measured crystals the enthalpy's mean error was 13% in rev-vdW-DF2, 13% in r²SCAN-D4, 19% in r²SCAN+rVV10 and 11% in PBE0-D4, with biases of +8%, +3%, +17% and +3%. Part of that is the measurements', as two of one compound differ by 13% on average, in the 39 that have several. In rev-vdW-DF2 the change between 92 like pairs was off by 14 kJ/mol (81% of its mean size), with the right sign in 40 of the 53 changes of 10 kJ/mol or more.", "On 29, the kelvins at which a measured pressure is reached were off by 8%, 12%, 8% and 12%, in that order of methods, and the pressures by a mean 1.0, 1.6, 1.0 and 1.7 powers of ten. For the 16 metal-organics, hypothetical packings included, log10 of the calculated pressure over the measured one averaged +1.2, +1.9, +0.1 and +2.4, and 9 M(acac)3's entropies of sublimation were 12 to 20% too high, which r²SCAN+rVV10's high enthalpies offset.", "Hypothetical packings were off by 24% in 25 enthalpies and 15% in 6 temperatures, in rev-vdW-DF2. The worst temperature, ZrBr4's, was off by -44%.", "A second DFT program, our DFT code, repeated 44 early crystals' static energies on the same structures. It differed by a mean 1.5% in r²SCAN+rVV10, but was always lower in rev-vdW-DF2: by 4 to 7% for compounds with carbon, and by up to 18% for halides.", "In small crystals, 680 eV (six tested) or finer grids (five) moved the static energies by 0.6% at most. Another 3 Å on the least vacuum and the mesh's least repeat (eleven) moved them by up to 0.3%, or 2% in SbI3. A larger cell for the vibrations moved six crystals' entropies by up to 1.6%, and their lowest optical modes by up to 7%, but in 39 whose first cell had forces of over 0.04 eV/Å it moved the entropy by up to 6%, and in 17 of those a low mode by 10 to 58%. ", "For a random 30 early molecules of over 35 atoms, a longer search of the gas's shapes, from another seed, gained at most 0.6 kJ/mol (0.3% of the static energy). "], "spin": {"net_unpaired_electrons": "0", "about": "No other spin of the crystal's own molecule was calculated."}, "sublimation": [{"change": "Al(C8H13O3)3, crystal → Al(C8H13O3)3, gas", "static_energy_kJ_per_mol": {"rev-vdW-DF2": 160.2, "r²SCAN-D4": 141.3, "r²SCAN+rVV10": 166.7, "PBE0-D4": 132.7, "range": "34.0 kJ/mol, 23% of their mean size"}, "enthalpy_at_298_K_kJ_per_mol_guessed_as_2RT_less": {"rev-vdW-DF2": 155.3, "r²SCAN-D4": 136.4, "r²SCAN+rVV10": 161.7, "PBE0-D4": 127.7, "range": "34.0 kJ/mol, 23% of their mean size"}}], "parts_of_the_first_static_energy_kJ_per_mol": {"parting_the_rigid_molecules_in_rev-vdW-DF2": 173.3, "their_relaxing_in_the_gas_in_rev-vdW-DF2": -13.0, "the_D4_term_of_r²SCAN-D4": 104.3, "the_D4_term_of_PBE0-D4": 168.4}, "in_rev-vdW-DF2": {"mean_bonds_Å": {"measured": {"Al–O": 1.901}, "relaxed_crystal": {"Al–O": 1.898}, "gas": {"Al–O": 1.895}}, "crystal": {"density_g_per_cm3": 1.288, "short_contacts_between_molecules_Å": {"H···H": 2.01, "C···H": 2.8, "O···H": 2.55}, "space_group": "P2_1/c", "hall_symbol": "-P 2ybc", "cell_Å_and_degrees": [9.395, 15.895, 18.186, 90.0, 108.747, 90.0], "fractional_sites": "Al 0.4407 0.2535 0.1328; O 0.6542 0.4114 0.3146; O 0.6557 0.0288 0.2045; O 0.7085 0.3144 0.0004; O 0.5702 0.3285 0.2075; O 0.5557 0.1601 0.1866; O 0.5885 0.2616 0.0805; O 0.3155 0.2424 0.1949; O 0.3217 0.1817 0.0553; O 0.3324 0.3451 0.0770; C 0.5613 0.3517 0.2729; C 0.5601 0.0861 0.1607; C 0.5924 0.3141 0.0284; C 0.4576 0.3189 0.3073; C 0.4683 0.0566 0.0872; C 0.4805 0.3754 0.9954; C 0.3416 0.2655 0.2666; C 0.3523 0.1054 0.0396; C 0.3564 0.3862 0.0205; C 0.2342 0.2318 0.3055; C 0.2484 0.0701 0.9650; C 0.2365 0.4485 0.9791; C 0.8539 0.5090 0.3559; C 0.7451 0.4795 0.2139; C 0.8961 0.3669 0.3054; C 0.6650 0.0724 0.3367; C 0.8648 0.1200 0.2783; C 0.8420 0.9682 0.3107; C 0.9176 0.2738 0.1181; C 0.7957 0.1666 0.0135; C 0.9443 0.2873 0.9862; C 0.7883 0.4410 0.2951; C 0.7571 0.0502 0.2839; C 0.8421 0.2582 0.0316; H 0.4672 0.3384 0.3661; H 0.4811 0.9917 0.0716; H 0.4931 0.4149 0.9490; H 0.1203 0.2562 0.2758; H 0.2680 0.2480 0.3675; H 0.2281 0.1628 0.2993; H 0.1315 0.0766 0.9649; H 0.2721 0.0039 0.9563; H 0.2577 0.1072 0.9155; H 0.1517 0.4156 0.9312; H 0.2821 0.5009 0.9542; H 0.1795 0.4727 0.0189; H 0.8728 0.4842 0.4148; H 0.7787 0.5638 0.3469; H 0.9626 0.5300 0.3513; H 0.7043 0.4322 0.1680; H 0.6578 0.5278 0.2072; H 0.8451 0.5105 0.2072; H 0.9206 0.3395 0.3637; H 0.0030 0.3887 0.2994; H 0.8490 0.3182 0.2615; H 0.5992 0.1302 0.3184; H 0.7413 0.0823 0.3961; H 0.5898 0.0196 0.3380; H 0.9175 0.1043 0.2339; H 0.9546 0.1264 0.3345; H 0.8069 0.1806 0.2635; H 0.9279 0.9778 0.3679; H 0.8991 0.9482 0.2694; H 0.7665 0.9176 0.3165; H 0.9321 0.3418 0.1297; H 0.0303 0.2450 0.1359; H 0.8517 0.2472 0.1526; H 0.7208 0.1455 0.0455; H 0.8980 0.1273 0.0311; H 0.7389 0.1575 0.9509; H 0.8869 0.2803 0.9234; H 0.0491 0.2503 0.0034; H 0.9749 0.3539 0.9990"}, "gas": {"Al(C8H13O3)3": {"search": "The learned potential OrbMol-v2 relaxed 40 shaken starts, with any groups turned, and no other isomer tried. DFT relaxed the shape that it has in the crystal's start, and the potential's lowest. The second ended lower, by 0.3 kJ/mol.", "ligand_atoms_at_bonding_distance": "Al has 6 O", "dipole_D": 3.36, "structure_Å": "Al -0.711 0.821 0.523; O 1.070 -2.064 2.857; O -2.290 -1.645 -2.371; O 2.632 2.078 -1.525; O 0.427 -0.464 1.383; O -1.232 -0.603 -0.656; O 0.749 1.132 -0.686; O -2.131 0.391 1.660; O -1.752 2.049 -0.427; O -0.087 2.144 1.686; C 0.133 -1.242 2.343; C -1.996 -0.532 -1.668; C 1.701 1.962 -0.556; C -1.138 -1.340 2.956; C -2.599 0.651 -2.157; C 1.895 2.816 0.555; C -2.194 -0.513 2.581; C -2.445 1.871 -1.503; C 0.985 2.860 1.609; C -3.528 -0.632 3.267; C -3.114 3.106 -2.042; C 1.215 3.793 2.766; C 3.122 -3.117 3.258; C 3.110 -0.690 2.611; C 2.528 -2.481 0.903; C -2.317 -3.354 -0.585; C -0.261 -3.020 -2.043; C -2.397 -3.885 -3.040; C 2.669 -0.198 -2.490; C 1.281 1.650 -3.550; C 3.789 1.789 -3.538; C 2.474 -2.058 2.370; C -1.787 -2.984 -1.970; C 2.556 1.297 -2.786; H -1.266 -2.063 3.759; H -3.219 0.580 -3.048; H 2.765 3.469 0.554; H -3.794 0.339 3.711; H -3.532 -1.406 4.045; H -4.300 -0.864 2.516; H -2.348 3.867 -2.258; H -3.774 3.527 -1.267; H -3.696 2.906 -2.950; H 0.350 4.468 2.863; H 2.132 4.385 2.653; H 1.269 3.207 3.697; H 2.632 -4.091 3.118; H 3.040 -2.834 4.318; H 4.187 -3.219 3.002; H 2.684 0.081 1.957; H 2.972 -0.386 3.660; H 4.192 -0.758 2.415; H 1.976 -3.423 0.757; H 3.578 -2.652 0.616; H 2.104 -1.712 0.248; H -3.411 -3.231 -0.553; H -1.866 -2.742 0.205; H -2.088 -4.413 -0.385; H 0.083 -2.655 -3.023; H 0.081 -4.061 -1.926; H 0.193 -2.410 -1.253; H -2.101 -4.929 -2.861; H -2.049 -3.587 -4.040; H -3.494 -3.822 -3.018; H 3.548 -0.397 -1.858; H 2.799 -0.744 -3.438; H 1.772 -0.577 -1.986; H 0.382 1.274 -3.045; H 1.331 1.204 -4.556; H 1.197 2.742 -3.665; H 3.729 2.874 -3.709; H 3.859 1.283 -4.513; H 4.703 1.576 -2.965"}}}, "doubts": ["Some of these results are doubtful; see the notes after them."], "notes_on_the_results": {"doubts": ["The relaxed volume is unusually far from the measured one."]}, "run_times": ["r²SCAN single point on a molecule, to choose its spin, in VASP (73 atoms): 72 s on 32 vCPUs (AMD EPYC).", "rev-vdW-DF2 relaxation of a crystal and its cell in VASP (292 atoms): 3,436 s on 32 vCPUs (AMD EPYC).", "single points on a crystal, up to r²SCAN+rVV10, in VASP (292 atoms): 921 s on 32 vCPUs (AMD EPYC).", "single points on a crystal, up to PBE0, in VASP (292 atoms): 2,978 s on 32 vCPUs (Intel Xeon).", "rev-vdW-DF2 single point on a molecule in its crystal's shape, in VASP (73 atoms): 169 s on 32 vCPUs (AMD EPYC).", "a search of a molecule's shapes, with the learned potential OrbMol-v2 (73 atoms): 643 s on 8 vCPUs (AMD EPYC).", "rev-vdW-DF2 relaxation of a molecule in VASP, 2 runs (73 atoms): 1,123 to 1,304 s each on 32 vCPUs (AMD EPYC).", "single points on a molecule, up to r²SCAN+rVV10, in VASP (73 atoms): 443 s on 32 vCPUs (AMD EPYC).", "single points on a molecule, up to PBE0, in VASP (73 atoms): 1,013 s on 32 vCPUs (AMD EPYC)."]}